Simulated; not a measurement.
{"material": "amorphous P₀.₈Be₀.₂O₂.₂ on InAlAs₂", "family": "amorphous insulators on silicon, germanium and other cubic channels", "design": {"channel": "InAlAs2", "host": "P", "guest": "Be", "share": 0.2, "nitrogen": 0}, "what": "one periodic stack of amorphous P₀.₈Be₀.₂O₂.₂ and InAlAs₂(001), with two interfaces", "formula": "Al24Be10In24As40O122P40", "method": "A stack is periodic, with two abrupt interfaces on InAlAs₂(001), and has no native oxide, interlayer, hydrogen or fixed charge. Both of the channel's faces end in Al and In. The insulator has just enough extra anions to take the electrons of the faces' cut bonds. The channel is an unstrained, ordered cell of eight atoms, and not a random alloy. The insulator was melted and quenched between the faces by the learned potential PET-MAD, with every mass set to 25 u, under restraints that keep the channel whole, its back bonds free of anions, the anions apart and the film unpolarised. Then r²SCAN relaxed it for up to about eight steps at one k-point, with the channel's inner planes held, and lined up the two sides by the potentials at their atoms. The insulator's edges are medians over 6 cells of the glass alone, which PET-MAD quenched and r²SCAN relaxed. They are from PBE0 with 1/ε∞ of exact exchange, in one snapshot of PET-MAD's zero-point and 300 K vibrations. The channel's edges are HSE06's at r²SCAN's lattice, with the valence edge raised as spin–orbit coupling raises r²SCAN's. The code is our DFT code, but for the channel's lattice and spin–orbit shift and the glass's ε∞, which are VASP's.", "check_against_measurements": {"summary": "This method failed its check, against internal photoemission from one group on 12 channels and photoemission from seven groups on silicon. Between channels, a change in the insulator's conduction edge over the channel's valence edge was 0.68 eV off (root mean square), where 0.5 was allowed and predicting no change gives 0.70. A change of insulator was 0.69 eV off for electrons, against 0.64, and 0.87 for holes, against 0.92. Without silica, both were about twice as far off as predicting no change. Against internal photoemission, the conduction edges of insulators other than silica lay 0.5 eV too low on silicon, on average, and 0.5 eV too high on germanium. Barriers for holes were 0.7 eV too high on average, and Al₂O₃'s and HfO₂'s on silicon 0.9 to 2.3 eV too high. Nine of the alloy channels weren't compared, SiGe among them. The channel's gap, which the barrier for electrons subtracts, is unchecked, as are the density, the permittivity and the bonds.", "properties": {}}, "caveats": ["The potential feels no long-range field, and it sets where the ions near the interface end up, and so the interface's dipole. Melting eight pairs again in r²SCAN moved their mean barriers by up to 0.7 eV, and the standard errors leave that out.", "A stack has a gap if r²SCAN gives it over 0.3 eV at its one k-point. The others are averaged in, and the mean is unsound if they are the majority.", "By our own rule, a cell is partly crystallised if its cations' strongest Bragg peak is over half a perfect crystal's. Glassy ones have 0.15 to 0.4 of it, and some lie between.", "The hybrid's gaps of these glasses can miss those of real films by about 2 eV either way. Silica's is 9.9 eV against a measured 8.9 (Afanas'ev and Stesmans, 2000)."], "this_stack": {"electron_barrier_ev": 3.667, "hole_barrier_ev": 4.45, "r2scan_gap_at_one_k_point_ev": 0.014}, "mean_of_all_stacks": {"electron_barrier_ev": 3.425, "hole_barrier_ev": 4.693, "percent_with_a_gap": 50.0}, "partly_crystallised": false, "strongest_bragg_peak_of_the_cations": 0.258, "mean_atom_of_the_channel_faces": {"bonds_to_insulator_anions": 2.375, "bonds_to_insulator_cations": 0.062, "bonds_along_the_face": 0.0, "share_with_under_four_bonds": 0.188}, "largest_force_left_ev_angstrom": 1.068, "quench_ps": 14.1, "structure_from_learned_potential": {"lattice_angstrom": [[11.771, 0.0, 0.0], [0.0, 11.771, 0.0], [0.0, 0.0, 36.471]], "sites_fractional": [["Al", 0.0269, 0.0368, 0.4289], ["In", 0.2835, 0.2952, 0.3813], ["Al", 0.9717, 0.4955, 0.4115], ["In", 0.1892, 0.7285, 0.3995], ["Al", 0.4959, 0.9335, 0.4271], ["In", 0.7471, 0.2328, 0.3808], ["Al", 0.4914, 0.4978, 0.421], ["In", 0.7563, 0.7447, 0.3964], ["As", 0.1119, 0.4017, 0.3549], ["As", 0.4028, 0.1214, 0.3644], ["As", 0.1016, 0.8907, 0.3612], ["As", 0.3828, 0.629, 0.3698], ["As", 0.6014, 0.3835, 0.3624], ["As", 0.9206, 0.1149, 0.3651], ["As", 0.6076, 0.8863, 0.3688], ["As", 0.8932, 0.6171, 0.3602], ["Al", 0.0101, 0.255, 0.3217], ["In", 0.2554, 0.0036, 0.3246], ["Al", 0.0052, 0.7545, 0.3224], ["In", 0.265, 0.5168, 0.3207], ["Al", 0.4991, 0.2488, 0.3219], ["In", 0.756, 0.0023, 0.3254], ["Al", 0.4946, 0.7531, 0.3263], ["In", 0.7476, 0.4975, 0.3221], ["As", 0.1142, 0.125, 0.2824], ["As", 0.3858, 0.375, 0.2824], ["As", 0.1142, 0.625, 0.2824], ["As", 0.3858, 0.875, 0.2824], ["As", 0.6142, 0.125, 0.2824], ["As", 0.8858, 0.375, 0.2824], ["As", 0.6142, 0.625, 0.2824], ["As", 0.8858, 0.875, 0.2824], ["Al", 0.0, 0.0, 0.2421], ["In", 0.25, 0.25, 0.2421], ["Al", 0.0, 0.5, 0.2421], ["In", 0.25, 0.75, 0.2421], ["Al", 0.5, 0.0, 0.2421], ["In", 0.75, 0.25, 0.2421], ["Al", 0.5, 0.5, 0.2421], ["In", 0.75, 0.75, 0.2421], ["As", 0.1142, 0.375, 0.2017], ["As", 0.3858, 0.125, 0.2017], ["As", 0.1142, 0.875, 0.2017], ["As", 0.3858, 0.625, 0.2017], ["As", 0.6142, 0.375, 0.2017], ["As", 0.8858, 0.125, 0.2017], ["As", 0.6142, 0.875, 0.2017], ["As", 0.8858, 0.625, 0.2017], ["Al", 0.0, 0.25, 0.1614], ["In", 0.25, 0.0, 0.1614], ["Al", 0.0, 0.75, 0.1614], ["In", 0.25, 0.5, 0.1614], ["Al", 0.5, 0.25, 0.1614], ["In", 0.75, 0.0, 0.1614], ["Al", 0.5, 0.75, 0.1614], ["In", 0.75, 0.5, 0.1614], ["As", 0.1142, 0.125, 0.121], ["As", 0.3858, 0.375, 0.121], ["As", 0.1142, 0.625, 0.121], ["As", 0.3858, 0.875, 0.121], ["As", 0.6142, 0.125, 0.121], ["As", 0.8858, 0.375, 0.121], ["As", 0.6142, 0.625, 0.121], ["As", 0.8858, 0.875, 0.121], ["Al", 0.002, 0.002, 0.079], ["In", 0.2494, 0.248, 0.0768], ["Al", 0.0032, 0.4989, 0.0793], ["In", 0.2419, 0.7576, 0.082], ["Al", 0.4999, 0.004, 0.0804], ["In", 0.7502, 0.2519, 0.0783], ["Al", 0.5061, 0.4948, 0.0833], ["In", 0.7556, 0.7453, 0.0798], ["As", 0.109, 0.375, 0.037], ["As", 0.3955, 0.1205, 0.0363], ["As", 0.1093, 0.8729, 0.0383], ["As", 0.3883, 0.628, 0.0501], ["As", 0.6028, 0.3712, 0.0406], ["As", 0.897, 0.1318, 0.0352], ["As", 0.6113, 0.873, 0.0401], ["As", 0.8976, 0.63, 0.0388], ["Al", 0.952, 0.2587, 0.9763], ["In", 0.269, 0.9697, 0.9987], ["Al", 0.0411, 0.7302, 0.9876], ["In", 0.2734, 0.495, 0.0076], ["Al", 0.4465, 0.2824, 0.9876], ["In", 0.7503, 0.9998, 0.0033], ["Al", 0.4867, 0.7412, 0.0049], ["In", 0.734, 0.5154, 0.0081], ["Be", 0.436, 0.9053, 0.7961], ["O", 0.7218, 0.5321, 0.9518], ["O", 0.1655, 0.0034, 0.4431], ["O", 0.4911, 0.0243, 0.7927], ["O", 0.796, 0.1675, 0.5665], ["P", 0.6197, 0.5457, 0.7875], ["P", 0.937, 0.8574, 0.9274], ["Be", 0.7429, 0.7642, 0.893], ["P", 0.7898, 0.6201, 0.6363], ["O", 0.2912, 0.9445, 0.4945], ["P", 0.9783, 0.7093, 0.5888], ["O", 0.0018, 0.666, 0.5519], ["O", 0.5764, 0.2472, 0.9648], ["O", 0.6464, 0.1665, 0.7842], ["P", 0.5569, 0.1693, 0.6266], ["P", 0.6176, 0.7677, 0.8252], ["Be", 0.9704, 0.5994, 0.8071], ["O", 0.3067, 0.7259, 0.6025], ["O", 0.3283, 0.8771, 0.7748], ["O", 0.6783, 0.8143, 0.8575], ["O", 0.984, 0.5395, 0.9069], ["O", 0.7934, 0.7465, 0.7328], ["O", 0.3719, 0.1665, 0.6826], ["O", 0.8908, 0.4837, 0.8138], ["P", 0.0804, 0.578, 0.7348], ["P", 0.9453, 0.7956, 0.4525], ["Be", 0.0779, 0.7101, 0.5158], ["O", 0.5268, 0.6959, 0.5532], ["O", 0.703, 0.1127, 0.4285], ["O", 0.5285, 0.8166, 0.4567], ["O", 0.945, 0.9265, 0.4438], ["P", 0.7426, 0.4312, 0.4575], ["P", 0.6362, 0.8237, 0.6276], ["O", 0.9846, 0.6702, 0.7172], ["P", 0.7185, 0.2639, 0.5754], ["O", 0.984, 0.3429, 0.4189], ["O", 0.3186, 0.6077, 0.9603], ["O", 0.5226, 0.0976, 0.5879], ["Be", 0.7763, 0.0775, 0.5327], ["O", 0.084, 0.741, 0.6109], ["O", 0.6201, 0.6363, 0.825], ["O", 0.819, 0.7631, 0.4493], ["O", 0.3824, 0.854, 0.5485], ["O", 0.3671, 0.9923, 0.7185], ["O", 0.5014, 0.8129, 0.8173], ["O", 0.1012, 0.5261, 0.4364], ["O", 0.0162, 0.169, 0.4543], ["O", 0.5208, 0.5485, 0.9275], ["O", 0.0109, 0.7282, 0.4232], ["P", 0.7925, 0.8718, 0.5667], ["O", 0.1891, 0.2806, 0.4361], ["Be", 0.2448, 0.0077, 0.601], ["O", 0.6074, 0.2482, 0.5491], ["P", 0.9553, 0.6531, 0.882], ["P", 0.2518, 0.9132, 0.4543], ["P", 0.9072, 0.021, 0.7863], ["O", 0.2098, 0.9047, 0.6252], ["O", 0.0876, 0.2045, 0.9658], ["O", 0.0497, 0.585, 0.9712], ["O", 0.6396, 0.0404, 0.5328], ["O", 0.3486, 0.9244, 0.4262], ["P", 0.8017, 0.4013, 0.8227], ["O", 0.2485, 0.3057, 0.6439], ["P", 0.7844, 0.2355, 0.8785], ["O", 0.594, 0.2233, 0.4773], ["P", 0.4748, 0.1593, 0.4784], ["O", 0.8201, 0.8623, 0.9106], ["O", 0.0808, 0.4747, 0.7132], ["O", 0.9264, 0.7962, 0.966], ["O", 0.6873, 0.2443, 0.909], ["O", 0.8324, 0.6854, 0.671], ["O", 0.5874, 0.6548, 0.9838], ["O", 0.7088, 0.5837, 0.5496], ["P", 0.228, 0.3793, 0.9022], ["O", 0.2007, 0.7298, 0.6642], ["Be", 0.4313, 0.7727, 0.5798], ["O", 0.7696, 0.2981, 0.4481], ["P", 0.6394, 0.682, 0.5363], ["O", 0.6527, 0.7151, 0.9215], ["P", 0.2933, 0.7356, 0.9509], ["P", 0.5557, 0.6902, 0.4571], ["O", 0.4182, 0.4268, 0.9819], ["O", 0.1117, 0.5801, 0.5026], ["O", 0.5034, 0.5096, 0.779], ["O", 0.027, 0.0208, 0.7944], ["O", 0.1911, 0.6571, 0.7279], ["O", 0.1767, 0.7662, 0.9685], ["O", 0.3768, 0.8096, 0.9793], ["Be", 0.7502, 0.4683, 0.5383], ["O", 0.8054, 0.3646, 0.8649], ["O", 0.7879, 0.1384, 0.4932], ["O", 0.0062, 0.9603, 0.9296], ["O", 0.7133, 0.1873, 0.8458], ["O", 0.7067, 0.7068, 0.6163], ["P", 0.3249, 0.2101, 0.6446], ["O", 0.7111, 0.9083, 0.5976], ["O", 0.179, 0.7972, 0.5311], ["O", 0.905, 0.6234, 0.6109], ["P", 0.0629, 0.2874, 0.4469], ["O", 0.4542, 0.134, 0.5218], ["O", 0.2132, 0.7912, 0.4537], ["O", 0.1651, 0.9099, 0.7279], ["O", 0.4955, 0.05, 0.4588], ["O", 0.8133, 0.5308, 0.7213], ["O", 0.7626, 0.3803, 0.5693], ["P", 0.2091, 0.1853, 0.9512], ["P", 0.3637, 0.126, 0.7241], ["O", 0.2997, 0.2464, 0.9742], ["O", 0.679, 0.4352, 0.8148], ["O", 0.3825, 0.395, 0.4206], ["P", 0.2849, 0.8957, 0.7362], ["O", 0.7482, 0.5054, 0.6388], ["O", 0.5884, 0.0897, 0.6546], ["O", 0.818, 0.0446, 0.8199], ["O", 0.8289, 0.6595, 0.8807], ["P", 0.6904, 0.2036, 0.9506], ["O", 0.301, 0.1068, 0.6206], ["P", 0.032, 0.4921, 0.9431], ["O", 0.6576, 0.8566, 0.6649], ["P", 0.5573, 0.1227, 0.5483], ["Be", 0.3106, 0.3491, 0.4539], ["O", 0.237, 0.0599, 0.9495], ["O", 0.06, 0.5848, 0.7753], ["O", 0.0608, 0.3718, 0.4816], ["O", 0.7631, 0.4373, 0.4982], ["P", 0.8564, 0.6425, 0.7126], ["O", 0.2267, 0.9918, 0.5585], ["P", 0.2656, 0.8903, 0.5355], ["O", 0.8253, 0.285, 0.8011], ["O", 0.1511, 0.4384, 0.936], ["O", 0.5209, 0.8182, 0.6102], ["O", 0.4548, 0.251, 0.6288], ["O", 0.6324, 0.672, 0.4931], ["O", 0.0176, 0.6348, 0.8472], ["O", 0.8988, 0.8191, 0.587], ["O", 0.9549, 0.3991, 0.9576], ["O", 0.2135, 0.2443, 0.9123], ["O", 0.7265, 0.7876, 0.5409], ["P", 0.1389, 0.4903, 0.4757], ["O", 0.9898, 0.7769, 0.4909], ["O", 0.2591, 0.4466, 0.4783], ["P", 0.621, 0.6121, 0.9431], ["O", 0.8453, 0.1221, 0.7656], ["O", 0.8804, 0.7068, 0.7953], ["O", 0.3131, 0.7697, 0.9131], ["O", 0.1785, 0.4013, 0.8667], ["O", 0.8394, 0.9642, 0.5435], ["O", 0.457, 0.6067, 0.4574], ["O", 0.3414, 0.791, 0.7124], ["O", 0.696, 0.0749, 0.9542], ["O", 0.3449, 0.4163, 0.9134], ["O", 0.6236, 0.6526, 0.4236], ["O", 0.2719, 0.1729, 0.7454], ["O", 0.8874, 0.1826, 0.8924], ["O", 0.007, 0.7554, 0.904], ["P", 0.214, 0.7775, 0.625], ["Be", 0.4093, 0.4956, 0.9427], ["P", 0.8113, 0.7861, 0.7735], ["O", 0.7966, 0.2565, 0.9685], ["O", 0.8308, 0.4955, 0.4355], ["P", 0.2824, 0.6806, 0.6976], ["O", 0.4909, 0.1522, 0.7377], ["O", 0.8635, 0.906, 0.7677], ["O", 0.6608, 0.2508, 0.6139], ["O", 0.3581, 0.5935, 0.6843], ["P", 0.5683, 0.0697, 0.7628], ["O", 0.6196, 0.4458, 0.4469], ["P", 0.7171, 0.1814, 0.4625], ["O", 0.3802, 0.2349, 0.469], ["O", 0.6402, 0.9924, 0.742], ["O", 0.6897, 0.8051, 0.7886], ["P", 0.7656, 0.1617, 0.8028]]}, "structure_after_r2scan": {"lattice_angstrom": [[11.771, 0.0, 0.0], [0.0, 11.771, 0.0], [0.0, 0.0, 36.471]], "sites_fractional": [["Al", 0.0409, 0.0195, 0.4293], ["In", 0.2833, 0.2896, 0.3817], ["Al", 0.9776, 0.4784, 0.4114], ["In", 0.1872, 0.7179, 0.4018], ["Al", 0.5016, 0.9149, 0.4294], ["In", 0.7457, 0.227, 0.3824], ["Al", 0.499, 0.4816, 0.422], ["In", 0.7582, 0.738, 0.3975], ["As", 0.1116, 0.396, 0.356], ["As", 0.4027, 0.1183, 0.3651], ["As", 0.1047, 0.8887, 0.3642], ["As", 0.3801, 0.6249, 0.371], ["As", 0.6025, 0.3794, 0.3633], ["As", 0.9181, 0.112, 0.3652], ["As", 0.6083, 0.8779, 0.37], ["As", 0.896, 0.6119, 0.3619], ["Al", 0.0071, 0.2529, 0.3216], ["In", 0.2545, 0.0033, 0.3251], ["Al", 0.0046, 0.754, 0.3234], ["In", 0.2622, 0.5147, 0.3212], ["Al", 0.4961, 0.2463, 0.3221], ["In", 0.7539, 0.9997, 0.3254], ["Al", 0.4921, 0.7496, 0.3267], ["In", 0.748, 0.4977, 0.3226], ["As", 0.1142, 0.125, 0.2824], ["As", 0.3858, 0.375, 0.2824], ["As", 0.1142, 0.625, 0.2824], ["As", 0.3858, 0.875, 0.2824], ["As", 0.6142, 0.125, 0.2824], ["As", 0.8858, 0.375, 0.2824], ["As", 0.6142, 0.625, 0.2824], ["As", 0.8858, 0.875, 0.2824], ["Al", 0.0, 0.0, 0.2421], ["In", 0.25, 0.25, 0.2421], ["Al", 0.0, 0.5, 0.2421], ["In", 0.25, 0.75, 0.2421], ["Al", 0.5, 0.0, 0.2421], ["In", 0.75, 0.25, 0.2421], ["Al", 0.5, 0.5, 0.2421], ["In", 0.75, 0.75, 0.2421], ["As", 0.1142, 0.375, 0.2017], ["As", 0.3858, 0.125, 0.2017], ["As", 0.1142, 0.875, 0.2017], ["As", 0.3858, 0.625, 0.2017], ["As", 0.6142, 0.375, 0.2017], ["As", 0.8858, 0.125, 0.2017], ["As", 0.6142, 0.875, 0.2017], ["As", 0.8858, 0.625, 0.2017], ["Al", 0.0, 0.25, 0.1614], ["In", 0.25, 0.0, 0.1614], ["Al", 0.0, 0.75, 0.1614], ["In", 0.25, 0.5, 0.1614], ["Al", 0.5, 0.25, 0.1614], ["In", 0.75, 0.0, 0.1614], ["Al", 0.5, 0.75, 0.1614], ["In", 0.75, 0.5, 0.1614], ["As", 0.1142, 0.125, 0.121], ["As", 0.3858, 0.375, 0.121], ["As", 0.1142, 0.625, 0.121], ["As", 0.3858, 0.875, 0.121], ["As", 0.6142, 0.125, 0.121], ["As", 0.8858, 0.375, 0.121], ["As", 0.6142, 0.625, 0.121], ["As", 0.8858, 0.875, 0.121], ["Al", 0.9966, 0.006, 0.0785], ["In", 0.2465, 0.2505, 0.0784], ["Al", 0.0004, 0.499, 0.0804], ["In", 0.237, 0.7623, 0.0826], ["Al", 0.4983, 0.0044, 0.08], ["In", 0.7478, 0.253, 0.0781], ["Al", 0.5058, 0.4948, 0.0828], ["In", 0.7515, 0.7478, 0.0798], ["As", 0.1041, 0.3726, 0.0389], ["As", 0.3847, 0.1198, 0.0366], ["As", 0.0975, 0.8694, 0.0391], ["As", 0.3853, 0.6316, 0.0515], ["As", 0.5973, 0.3672, 0.0397], ["As", 0.8912, 0.135, 0.0337], ["As", 0.6029, 0.8692, 0.0393], ["As", 0.8914, 0.627, 0.0394], ["Al", 0.9116, 0.2435, 0.9617], ["In", 0.2536, 0.9684, 0.9995], ["Al", 0.0218, 0.7214, 0.9892], ["In", 0.2611, 0.4987, 0.0118], ["Al", 0.4097, 0.2696, 0.9867], ["In", 0.7436, 0.9975, 0.0041], ["Al", 0.475, 0.7402, 0.0036], ["In", 0.7328, 0.5068, 0.0069], ["Be", 0.434, 0.884, 0.7932], ["O", 0.7087, 0.5285, 0.951], ["O", 0.1776, 0.9914, 0.4465], ["O", 0.5037, 0.9946, 0.7901], ["O", 0.7946, 0.141, 0.5684], ["P", 0.6001, 0.5208, 0.7891], ["P", 0.9078, 0.848, 0.9289], ["Be", 0.7194, 0.7467, 0.8924], ["P", 0.7876, 0.5934, 0.6379], ["O", 0.2951, 0.9241, 0.4983], ["P", 0.9757, 0.6855, 0.5907], ["O", 0.9986, 0.645, 0.5535], ["O", 0.5367, 0.2395, 0.962], ["O", 0.6531, 0.1435, 0.7906], ["P", 0.5541, 0.1455, 0.6268], ["P", 0.6107, 0.7494, 0.8222], ["Be", 0.9638, 0.5902, 0.8095], ["O", 0.3043, 0.6958, 0.6044], ["O", 0.3215, 0.8693, 0.7732], ["O", 0.6635, 0.8006, 0.855], ["O", 0.9627, 0.5321, 0.9074], ["O", 0.796, 0.7334, 0.7322], ["O", 0.3738, 0.1692, 0.6875], ["O", 0.8787, 0.4745, 0.8162], ["P", 0.0817, 0.5645, 0.7384], ["P", 0.9474, 0.7855, 0.4547], ["Be", 0.0769, 0.6917, 0.5176], ["O", 0.5268, 0.6715, 0.5545], ["O", 0.7056, 0.0967, 0.4293], ["O", 0.5395, 0.8001, 0.459], ["O", 0.9571, 0.9167, 0.4481], ["P", 0.7494, 0.4142, 0.459], ["P", 0.6339, 0.7976, 0.6296], ["O", 0.985, 0.6504, 0.7183], ["P", 0.7198, 0.2397, 0.5768], ["O", 0.9881, 0.3268, 0.4203], ["O", 0.3025, 0.5991, 0.9622], ["O", 0.5188, 0.0785, 0.5877], ["Be", 0.7753, 0.0538, 0.5338], ["O", 0.0811, 0.7157, 0.6132], ["O", 0.6224, 0.6171, 0.823], ["O", 0.8195, 0.7617, 0.4506], ["O", 0.3816, 0.8263, 0.5513], ["O", 0.3721, 0.9838, 0.7179], ["O", 0.4922, 0.7827, 0.8122], ["O", 0.1023, 0.5134, 0.4385], ["O", 0.0248, 0.152, 0.4545], ["O", 0.5033, 0.5231, 0.9306], ["O", 0.0112, 0.7191, 0.4249], ["P", 0.7903, 0.8468, 0.5689], ["O", 0.1942, 0.2682, 0.4366], ["Be", 0.2491, 0.9814, 0.6058], ["O", 0.6099, 0.2272, 0.5501], ["P", 0.9369, 0.6455, 0.883], ["P", 0.257, 0.8954, 0.4576], ["P", 0.9137, 0.0015, 0.7887], ["O", 0.2116, 0.8754, 0.6281], ["O", 0.0542, 0.1963, 0.9619], ["O", 0.0273, 0.5771, 0.9713], ["O", 0.6379, 0.0185, 0.5335], ["O", 0.355, 0.9001, 0.4299], ["P", 0.7923, 0.3889, 0.8243], ["O", 0.2471, 0.2818, 0.6426], ["P", 0.7712, 0.2356, 0.8851], ["O", 0.5979, 0.207, 0.4784], ["P", 0.4776, 0.1459, 0.4785], ["O", 0.788, 0.8415, 0.9144], ["O", 0.0912, 0.4599, 0.7177], ["O", 0.9094, 0.794, 0.9684], ["O", 0.6608, 0.2351, 0.9091], ["O", 0.8318, 0.6586, 0.6725], ["O", 0.5716, 0.6536, 0.9812], ["O", 0.7049, 0.5552, 0.5514], ["P", 0.204, 0.3706, 0.903], ["O", 0.1981, 0.6983, 0.6661], ["Be", 0.431, 0.7443, 0.5815], ["O", 0.7743, 0.2804, 0.4496], ["P", 0.6394, 0.6556, 0.5378], ["O", 0.6208, 0.6919, 0.9153], ["P", 0.2742, 0.7264, 0.9525], ["P", 0.5628, 0.6731, 0.4581], ["O", 0.3918, 0.4148, 0.9844], ["O", 0.1145, 0.5625, 0.5051], ["O", 0.4801, 0.4876, 0.7867], ["O", 0.0332, 0.9929, 0.7961], ["O", 0.1891, 0.6493, 0.7322], ["O", 0.158, 0.7535, 0.9707], ["O", 0.358, 0.8036, 0.9798], ["Be", 0.7544, 0.4435, 0.5397], ["O", 0.7879, 0.3583, 0.8674], ["O", 0.7885, 0.1186, 0.4949], ["O", 0.9655, 0.9583, 0.928], ["O", 0.7317, 0.1637, 0.8521], ["O", 0.7044, 0.6803, 0.6185], ["P", 0.3265, 0.1895, 0.6473], ["O", 0.7071, 0.8818, 0.5996], ["O", 0.1753, 0.7811, 0.5342], ["O", 0.902, 0.5984, 0.6124], ["P", 0.0682, 0.2718, 0.4478], ["O", 0.455, 0.1184, 0.5219], ["O", 0.211, 0.7762, 0.4569], ["O", 0.1652, 0.9108, 0.7246], ["O", 0.4968, 0.0359, 0.4593], ["O", 0.8124, 0.5155, 0.7266], ["O", 0.7663, 0.3551, 0.5708], ["P", 0.1777, 0.1753, 0.9503], ["P", 0.3743, 0.1159, 0.7273], ["O", 0.2642, 0.2357, 0.9751], ["O", 0.6689, 0.4142, 0.8137], ["O", 0.3858, 0.3847, 0.4215], ["P", 0.283, 0.8906, 0.7343], ["O", 0.747, 0.4785, 0.6408], ["O", 0.5813, 0.0633, 0.6546], ["O", 0.8266, 0.0227, 0.823], ["O", 0.8109, 0.6492, 0.879], ["P", 0.6534, 0.1965, 0.9519], ["O", 0.3053, 0.0758, 0.6285], ["P", 0.0089, 0.4837, 0.9439], ["O", 0.6556, 0.8302, 0.667], ["P", 0.5571, 0.1032, 0.5483], ["Be", 0.3141, 0.3371, 0.4545], ["O", 0.2066, 0.0499, 0.9495], ["O", 0.0553, 0.5719, 0.7785], ["O", 0.0656, 0.355, 0.4828], ["O", 0.7728, 0.4193, 0.4996], ["P", 0.8564, 0.6239, 0.7145], ["O", 0.2344, 0.9706, 0.563], ["P", 0.2668, 0.8693, 0.5387], ["O", 0.8243, 0.2714, 0.8054], ["O", 0.1247, 0.4247, 0.937], ["O", 0.5183, 0.7891, 0.6128], ["O", 0.4535, 0.2291, 0.6297], ["O", 0.6358, 0.6497, 0.4948], ["O", 0.0055, 0.6301, 0.849], ["O", 0.8962, 0.7954, 0.59], ["O", 0.9264, 0.3945, 0.9582], ["O", 0.1904, 0.2345, 0.9116], ["O", 0.7284, 0.7591, 0.5437], ["P", 0.1414, 0.4748, 0.4774], ["O", 0.9877, 0.7573, 0.4931], ["O", 0.2623, 0.433, 0.4794], ["P", 0.6005, 0.5982, 0.9423], ["O", 0.857, 0.1106, 0.7705], ["O", 0.8749, 0.6941, 0.7957], ["O", 0.2903, 0.7578, 0.9143], ["O", 0.1545, 0.3963, 0.8677], ["O", 0.8357, 0.9396, 0.5458], ["O", 0.4628, 0.5915, 0.4577], ["O", 0.3359, 0.783, 0.7113], ["O", 0.6637, 0.0691, 0.9561], ["O", 0.3203, 0.4055, 0.9153], ["O", 0.6321, 0.6366, 0.425], ["O", 0.2893, 0.1567, 0.7526], ["O", 0.8721, 0.2072, 0.9082], ["O", 0.982, 0.7488, 0.9058], ["P", 0.2122, 0.7482, 0.6269], ["Be", 0.3859, 0.4831, 0.9449], ["P", 0.8089, 0.7734, 0.773], ["O", 0.7558, 0.2546, 0.9699], ["O", 0.836, 0.4777, 0.4362], ["P", 0.2801, 0.6661, 0.7011], ["O", 0.5043, 0.1376, 0.7394], ["O", 0.8624, 0.8929, 0.7681], ["O", 0.6588, 0.2267, 0.615], ["O", 0.36, 0.5773, 0.6922], ["P", 0.5824, 0.0529, 0.7633], ["O", 0.6257, 0.4295, 0.4493], ["P", 0.721, 0.1637, 0.4635], ["O", 0.3849, 0.224, 0.4696], ["O", 0.6627, 0.9889, 0.7413], ["O", 0.6851, 0.79, 0.7865], ["P", 0.7751, 0.1426, 0.8073]]}, "definitions": "The barrier for holes is the channel's valence edge less the insulator's, and that for electrons is the insulator's conduction edge less the channel's. By our own rule, the glass's valence edge passes over one filled level for every 20 anions, which in oxides usually puts it 0.2 to 0.7 eV under the highest, and with nitrogen can put it further. Its conduction edge passes over up to as many empty levels that are spread over fewer than ten atoms.", "run_times": ["r²SCAN and HSE06 on the channel's crystal in our DFT code (8 atoms): 322 s on 16 vCPUs (Intel Xeon).", "melt, quench and vibrations of the glass with PET-MAD, 6 runs (112 atoms): 1,100 to 1,653 s each on 4 vCPUs (Intel Xeon).", "r²SCAN relaxation of the glass in our DFT code, 6 runs (112 atoms): 494 to 1,144 s each on 16 vCPUs (AMD EPYC, Intel Xeon).", "levels of the glass in our DFT code, once with HSE06 and twice with dielectric-dependent PBE0, 6 runs (112 atoms): 180 to 362 s each on 16 vCPUs (AMD EPYC, Intel Xeon).", "melt and quench of the insulator on the channel with PET-MAD, 10 runs (260 atoms): 673 to 1,582 s each on 16 vCPUs (AMD EPYC, Intel Xeon).", "r²SCAN relaxation of the stack in our DFT code, 10 runs (260 atoms): 353 to 627 s each on 16 vCPUs (AMD EPYC, Intel Xeon)."]}